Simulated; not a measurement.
{"formula": "MgZn3Se4", "space_group": "P-43m", "property": "elastic stiffness", "method": {"name": "r²SCAN, from the stresses under strains of about 1% with the atoms relaxed, at 0 K", "program": "dft", "known_error": "In our tests of r²SCAN on semiconductors and insulators without moments, the bulk modulus was typically 6% from the measured one (167 crystals), and the shear modulus 4%, mostly too high (57)."}, "notes": ["The constants are the independent ones, in Voigt's notation.", "The first three moduli are a polycrystal's, as Hill's means of Reuss's and Voigt's bounds, and they give the sound speeds and the Debye temperature. The hydrostatic bulk modulus is a single crystal's, in the limit of zero pressure. The minimum conductivity is Cahill's estimate of what vibrations alone would carry in the same solid fully disordered, at high temperature, and isn't the crystal's.", "An elastically stable crystal can still have unstable vibrations.", "The remaining notes are on the crystal's structure and ground state.", "The gap in r²SCAN is typically 20 to 30% too narrow, by our tests."], "values": {"bulk_modulus_GPa": 60.5, "shear_modulus_GPa": 25.6, "young_modulus_GPa": 67.3, "poisson_ratio": 0.31, "elastically_stable": true, "elastic_constants_GPa": {"C11": 81.6, "C12": 50.0, "C44": 35.4}, "density_g_per_cm3": 4.71, "hydrostatic_bulk_modulus_GPa": 60.5, "bulk_modulus_bounds_GPa": [60.5, 60.5], "shear_modulus_bounds_GPa": [23.6, 27.6], "universal_anisotropy_index": 0.83, "bulk_over_shear_modulus": 2.36, "young_moduli_along_x_y_z_GPa": [43.6, 43.6, 43.6], "linear_compressibilities_along_x_y_z_per_TPa": [5.51, 5.51, 5.51], "longitudinal_sound_speed_km_per_s": 4.48, "transverse_sound_speed_km_per_s": 2.33, "mean_sound_speed_km_per_s": 2.61, "debye_temperature_K": 271, "minimum_lattice_thermal_conductivity_W_per_m_K": 0.62}, "structure": {"cell": {"a": 5.738}, "sites": [["Mg", "1a", 0, 0, 0], ["Zn", "3c", 0, 0.5, 0.5], ["Se", "4e", 0.2562, 0.2562, 0.2562]], "relaxed_in": "r²SCAN", "starting_structure": "an ordered model of a disordered alloy, made by putting other elements into a structure from the Materials Project or the Crystallography Open Database and relaxing it with the learned potential PET-OMat"}, "ground_state": {"method": "r²SCAN", "program": "dft", "energy_above_hull_meV_per_atom": 14, "magnetic_order": "none"}, "run_times": {"this_property": ["r²SCAN relaxation in a fixed cell for the elastic constants, 3 runs (8 atoms, 5×5×5 k-mesh): from 6 s (1 step) to 28 s (4 steps) on 4 vCPUs (AMD EPYC), summing to 60 s."]}}